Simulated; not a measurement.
{"formula": "RhSb3", "space_group": "Im-3", "property": "the elastic constants, and the bulk, shear and Young's moduli, in HSE06", "method": {"name": "small strains in HSE06, starting from the crystal as relaxed in HSE06", "program": "dft", "run_in": "HSE06", "as_run": ["The DFT code strained the relaxed crystal in HSE06. Its stresses are corrected for a coarse k-mesh by runs of r²SCAN. r²SCAN has next to no gap there, so a second coarse mesh checks that correction."], "in_general": "The crystal is relaxed in HSE06, with D3 dispersion if its ground state is in HSE06+D3 or has layers, chains or molecules, and strained slightly along each independent direction, in its magnetic order. Each cell's atoms are relaxed on a coarse k-mesh, and r²SCAN's change of stress on a fine one corrects for that, except in magnetic, correlated or nearly gapless insulators. The moduli are Hill's means at 0 K. The DFT code relaxes the crystal and each strained cell's atoms, and gives the stresses. Our own scripts combine them and fit the constants."}, "structure": {"cell": {"a": 9.25}, "sites": [["Rh", "8c", 0.25, 0.25, 0.25], ["Sb", "24g", 0, 0.1543, 0.3401]], "relaxed_in": "HSE06", "starting_structure": "a measured one from the Crystallography Open Database"}, "values": {"bulk_modulus_in_HSE06_in_GPa": 102, "shear_modulus_in_HSE06_in_GPa": 64, "Young's_modulus_in_HSE06_in_GPa": 158}, "notes_on_the_results": {"notes": ["The DFT code strained the relaxed crystal in HSE06. Its stresses are corrected for a coarse k-mesh by runs of r²SCAN. r²SCAN has next to no gap there, so a second coarse mesh checks that correction.", "Elastic constants in GPa (atoms relaxed under strains of about 2%): C₁₁ = 204, C₁₂ = 51.1, C₄₄ = 56.2.", "A polycrystal, by Hill's mean: bulk modulus 102 GPa, shear modulus 63.6 GPa, Young's modulus 158 GPa, Poisson's ratio 0.24.", "With 27 k-points on the coarse mesh in place of 8, the bulk and shear moduli are 103 and 63.3 GPa, and single strains' stiffnesses move by up to 2%.", "Held at HSE06's lattice and not its own, and with its atoms relaxed, r²SCAN gives a bulk modulus of 107 GPa and a shear modulus of 61.7 GPa."], "on_the_method": {"caveats": ["With 27 k-points on the coarse mesh in place of 8, the bulk and shear moduli are 103 and 63.3 GPa, and single strains' stiffnesses move by up to 2%."]}}, "run_times": {"this_calculation": ["r²SCAN relaxation in a fixed cell for the elastic constants, 3 runs (16 atoms, 7×7×7 k-mesh): from 23 s (3 steps) to 4.4 min (6 steps) on 16 vCPUs, summing to 8.1 min.", "HSE06 relaxation in a fixed cell for the elastic constants, 2 runs (16 atoms, 2×2×2 k-mesh, 4 steps): 2.8 to 3.6 min each on 16 vCPUs.", "r²SCAN single point for the elastic constants, 4 runs (16 atoms): from 5 s (2×2×2 k-mesh) to 14 s (3×3×3 k-mesh) on 4 vCPUs, summing to 37 s.", "r²SCAN single point for the elastic constants, 2 runs (16 atoms, 7×7×7 k-mesh): 21 to 22 s each on 16 vCPUs (AMD EPYC).", "HSE06 single point for the elastic constants, 2 runs (16 atoms, 3×3×3 k-mesh): 2.8 to 5.8 min each on 16 vCPUs (Intel Xeon).", "Together these used 6.4 vCPU-hours."]}}